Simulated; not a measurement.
{"formula": "BaSr2OsO6(O2)", "space_group": "P2/m", "property": "electric field gradients and quadrupole couplings", "method": {"name": "r²SCAN", "program": "dft", "known_error": "These runs use's own PAW data, which differ from the ground state's."}, "notes": ["The gradients are for atoms at rest. Vzz is the tensor's principal value of largest size. A coupling is the size of eQVzz/h, for the isotope's tabulated quadrupole moment Q (Stone, IAEA, INDC(NDS)-0833, 2021). A site's number counts its element's sites in the structure's order.", "Spin–orbit coupling is left out, which can move the gradients at and beside Os. In our tests it moved some heavy elements' by next to nothing, and Bi's in Bi₂Se₃ by over half.", "We haven't compared a gradient at Os with measurement, so the known error doesn't cover it."], "caution": "Some of these results are doubtful; see the notes after them.", "values": {"sites": {"Ba": {"Vzz_1e21_V_per_m2": 6.74, "asymmetry": 0.99, "isotope": "137Ba", "quadrupole_coupling_size_MHz": 38.5, "highest_NQR_line_MHz": 22.2}, "Sr": {"Vzz_1e21_V_per_m2": 2.53, "asymmetry": 0.55, "isotope": "87Sr", "quadrupole_coupling_size_MHz": 18.6, "highest_NQR_line_MHz": 3.03}, "Os": {"Vzz_1e21_V_per_m2": 14.0, "asymmetry": 0.08, "Vzz_axis": "towards a neighbouring O", "isotope": "189Os", "quadrupole_coupling_size_MHz": 292, "highest_NQR_line_MHz": 146}, "O1": {"Vzz_1e21_V_per_m2": 3.62, "asymmetry": 0.18, "isotope": "17O", "quadrupole_coupling_size_MHz": 2.24, "highest_NQR_line_MHz": 0.667}, "O2": {"Vzz_1e21_V_per_m2": 29.1, "asymmetry": 0.13, "isotope": "17O", "quadrupole_coupling_size_MHz": 18.0, "highest_NQR_line_MHz": 5.39}, "O3": {"Vzz_1e21_V_per_m2": -1.8, "asymmetry": 0.59, "isotope": "17O", "quadrupole_coupling_size_MHz": 1.11, "highest_NQR_line_MHz": 0.315}}}, "structure": {"cell": {"a": 4.464, "b": 5.429, "c": 7.19, "beta": 107.96}, "sites": [["Ba", "1a", 0, 0, 0], ["Sr", "2n", 0.3275, 0.5, 0.7082], ["Os", "1g", 0.5, 0, 0.5], ["O", "2m", 0.3917, 0, 0.733], ["O", "2n", 0.167, 0.5, 0.0079], ["O", "4o", 0.2093, 0.242, 0.392]], "relaxed_in": "r²SCAN", "starting_structure": "a calculated one from the Alexandria database"}, "ground_state": {"method": "r²SCAN", "program": "dft", "energy_above_hull_meV_per_atom": 9, "magnetic_order": "none"}, "notes_on_the_results": {"notes": ["By Löwdin's projections in the DFT code, Os's d orbitals hold 5.40 electrons, and dxy + dx²−y² − (dxz + dyz)/2 − dz² is −0.01, with z along the axis of Vzz. These counts move charge from anions to cations, so they compare only between sites with like neighbours, and to about 0.03 electron. A positive imbalance makes Vzz more positive, but uneven p orbitals, which aren't counted, often outweigh it.", "Where the asymmetry is near 1, Vzz's sign and axis say little.", "The remaining notes are on the crystal's structure and ground state.", "In r²SCAN, a gap as narrow as this crystal's is often half the real one, or less."]}, "run_times": {"this_property": ["r²SCAN single point with electric field gradients (12 atoms, 240 k-points): 22 s on 4 vCPUs (Intel Xeon).", "r²SCAN single point (12 atoms, 240 k-points): 34 s on 4 vCPUs (Intel Xeon).", "Together these used 3.7 vCPU-minutes."]}}